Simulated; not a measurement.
{"formula": "Ca4Ag3Bi8", "space_group": "P-4m2", "property": "Bader charges", "method": {"name": "r²SCAN+rVV10, with Bader's analysis of the density", "program": "our DFT code", "known_error": "In our tests on over 100 crystals, our DFT code's and VASP's mean charges of an element differed by 0.01 e in the median, and by about 0.3 e at most, in perchlorates, where our DFT code's match a calculation with all the electrons."}, "notes": ["Sites are numbered by element in the order of the structure's list, and are given only where an element's atoms differ by 0.05 e or more.", "A Bader charge is not an oxidation state: in a salt it's usually smaller, and in an alloy it also counts how the atoms share the space.", "Our own script averages the atoms' charges, and gives any maximum of the density on a bond between two like atoms of a non-metal or metalloid to those atoms.", "Electrons between the atoms, as in an electride, count as an atom's unless the density has a maximum there.", "The values leave out spin–orbit coupling."], "values": {"mean_charges_e": {"Ca": 1.37, "Ag": -0.42, "Bi": -0.53}, "charges_of_unlike_sites_e": {"Ag1": -0.34, "Ag2": -0.34, "Ag3": -0.57, "Bi1": -0.42, "Bi2": -0.47, "Bi3": -0.65, "Bi4": -0.58}, "mean_basin_volumes_Å3": {"Ca": 14.9, "Ag": 23.4, "Bi": 36.1}}, "structure": {"cell": {"a": 4.62, "c": 19.624}, "sites": [["Ca", "2g", 0, 0.5, 0.1223], ["Ca", "2g", 0, 0.5, 0.6112], ["Ag", "1a", 0, 0, 0], ["Ag", "1b", 0.5, 0.5, 0], ["Ag", "1c", 0.5, 0.5, 0.5], ["Bi", "2e", 0, 0, 0.2578], ["Bi", "2f", 0.5, 0.5, 0.2549], ["Bi", "2g", 0, 0.5, 0.417], ["Bi", "2g", 0, 0.5, 0.9065]], "relaxed_in": "r²SCAN+rVV10", "starting_structure": "a calculated one from the Alexandria database"}, "ground_state": {"method": "r²SCAN+rVV10", "program": "our DFT code", "energy_above_hull_meV_per_atom": 85, "magnetic_order": "none"}, "run_times": {"this_property": ["Our DFT code, r²SCAN+rVV10 single point with Bader charges (15 atoms, 256 k-points): 39 s on 16 vCPUs (Intel Xeon)."]}}